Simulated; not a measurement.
{"formula": "CaSi23", "space_group": "Pm-3n", "property": "band gap", "method": {"name": "HSE06, without phonons or spin–orbit coupling", "program": "dft", "known_error": "In our tests HSE06 closed several narrow gaps, of up to 0.3 eV, and an optical one of 0.75 eV. A zero can also be false where the real crystal has a lower symmetry."}, "structure": {"cell": {"a": 10.188}, "sites": [["Ca", "2a", 0, 0, 0], ["Si", "6c", 0.25, 0, 0.5], ["Si", "16i", 0.1836, 0.1836, 0.1836], ["Si", "24k", 0, 0.3087, 0.1165]], "relaxed_in": "r²SCAN", "starting_structure": "a calculated one from the Alexandria database"}, "values": {"band_gap_eV": 0.0}, "ground_state": {"method": "r²SCAN", "program": "dft", "energy_above_hull_meV_per_atom": 115, "band_gap_eV": 0.0, "magnetic_order": "none"}, "notes_on_the_results": {"notes": ["The remaining notes are on the crystal's structure and ground state.", "The ground state's Fermi level lies about 0.3 eV above a gap of about 1.3 eV, with 4 electrons between them for every 48 atoms."]}, "run_times": {"this_property": ["HSE06 single point with band energies (48 atoms, 3×3×3 k-mesh, bands at 5 k-points): 52 s on 32 vCPUs (Intel Xeon)."]}}